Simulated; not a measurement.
{"formula": "CdCoPu2O8", "space_group": "Cmmm", "property": "refractive index and optical absorption", "method": {"name": "r²SCAN+U by independent particles, moved to HSE06's gap, without excitons, local fields, phonons or spin–orbit coupling", "program": "dft", "known_error": "We have no test on magnets, and in our tests on 54 other crystals with direct gaps over 1.2 eV, it missed the refractive index measured below the gap by 3% on average."}, "notes": ["Spin–orbit coupling, which is left out, splits a partly filled f shell, and may change the gap and this spectrum markedly.", "The onsets share the error of HSE06's gap. We have no test on such magnets, and in our tests on four magnetic dioxides of actinides HSE06 missed the measured gap by 0.3 eV on average.", "The remaining notes are on the crystal's structure and ground state.", "A partly filled 5f shell has several states in r²SCAN, and a calculation can end in one that is up to 0.1 eV per atom above the lowest, with another gap and another ranking of the magnetic orders.", "r²SCAN puts the filled 5f levels of plutonium too high and the empty ones too low, so the real gap may be much wider than r²SCAN's, as it was by 1.5 to 2 eV in our tests of three dioxides.", "r²SCAN+U can choose the wrong magnetic order, or give one to a crystal that really has none."], "caution": "Some of these results are doubtful; see the notes after them.", "values": {"refractive_index_at_long_wavelengths": 2.57, "electronic_permittivity": 6.74, "refractive_index_at_589_nm": 4.1, "refractive_index_at_589_nm_by_polarisation": {"along a": 2.64, "along b": 2.3, "along c": 7.37}, "birefringence_at_long_wavelengths": 0.929, "birefringence_at_589_nm": 5.07, "abbe_number": null, "onset_of_direct_absorption_at_1_per_μm_eV": 2.15, "onset_above_band_gap_eV": 0.06, "onset_of_direct_absorption_at_10_per_μm_eV": 2.15, "direct_absorption_at_589_nm_per_μm": 0, "efficiency_of_an_ideal_solar_cell_0.5_μm_thick_by_direct_absorption_percent": 19.0}, "structure": {"cell": {"a": 6.615, "b": 6.766, "c": 6.971}, "sites": [["Cd", "2a", 0, 0, 0], ["Co", "2d", 0, 0, 0.5], ["Pu", "4l", 0, 0.5, 0.2551], ["O", "4i", 0, 0.3161, 0], ["O", "4j", 0, 0.3016, 0.5], ["O", "8o", 0.2122, 0, 0.2659]], "relaxed_in": "r²SCAN+U (U = 2.3 eV on Co)", "starting_structure": "a calculated one from the Alexandria database"}, "ground_state": {"method": "r²SCAN+U", "program": "dft", "energy_above_hull_meV_per_atom": 46, "magnetic_order": "antiferromagnetic", "kind_of_order_is_decided_in_this_method": false}, "notes_on_the_results": {"notes": ["Every transition is moved up by 1.49 eV, which makes the least direct gap 2.15 eV, as in HSE06. The band gap in HSE06 is 2.09 eV, and without phonons nothing is absorbed between the two.", "The transition across r²SCAN+U's least direct gap is weak: its Kane energy 2|p|²/m is 0.31 eV, as a mean over polarisations (0.00 along a, 0.00 along b and 0.92 along c). No transition at that point up to 3.0 eV higher has a mean Kane energy of 1 eV. But absorption is strong just above that gap, so the transition across the least direct gap doesn't describe the edge.", "Some polarisation reaches 1 per μm at 2.15 eV. But they don't all reach it at once until 2.85 eV. By axis, it is first reached at 2.73 eV along a, 2.23 eV along b and 2.15 eV along c.", "Up to 9 eV, the mean ε₂, smoothed by 0.1 eV, has peaks of 11 at 2.2 eV, 2.6 at 3.0 eV and 5.9 at 6.4 eV.", "The mean index doesn't rise from 656 nm to 486, where it is 3.08 and 2.68, so it has no Abbe number.", "The mean indices, the absorption, its onsets and the efficiency are from n and k averaged over the three principal polarisations, whose permittivities are the eigenvalues of the complex tensor. The electronic permittivity is the mean of those eigenvalues in the static limit, and so needn't be the mean index squared.", "Sunlight (AM1.5G) offers 12.8 mA/cm² above the band gap of 2.09 eV, of which a film 500 nm thick on a mirror, with no reflection at its front, absorbs 11.6 by direct transitions. With only the radiative loss of a perfect absorber with that gap, a film's efficiency would be 19.0%. That is as uncertain as the absorption near the edge.", "The shift exceeds the gap that it corrects, so the strength of the absorption near the edge is uncertain. Where that absorption is strong, the index is uncertain too, even at long wavelengths. In a magnet one shift for all transitions is crude, and those within an ion's own shell, which colour many such crystals, are missing. Its magnetic order, with its orbitals, has less symmetry than the given structure, and so adds to any difference between polarisations. Domains, or warmth, would average that part out. With Pu, spin–orbit coupling could lower the edge by anything from almost nothing to about 1.2 eV, and no value from this spectrum is corrected for that. If p, d or f levels of Pu form a band edge, spin–orbit coupling mixes them, which can brighten a weak or forbidden transition, though not one that parity forbids, and can shrink the spread between polarisations. r²SCAN+U misplaces the f levels of Pu, so the transitions from or to them are unreliable.", "The order of its spins splits polarisations that the given structure makes alike, so the spread of the onsets is unsure, and the birefringence may owe something to that order.", "The remaining notes are on the crystal's structure and ground state.", "The ground state's moments on plutonium are the spins alone, without the orbital moments that spin–orbit coupling brings. The real moments on plutonium, and their order, may be quite different, or they may vanish.", "In its magnetic order, a distortion strains the crystal by up to 0.7% and shifts atoms by up to 0.06 Å, which is averaged out in the structure that is given."]}, "run_times": {"this_property": ["HSE06 single point with band energies, 2 runs (24 atoms, 24 k-points, bands at 4 k-points, spin-polarised): 32 to 38 min each on 16 vCPUs (Intel Xeon).", "PBEsol+U single point, 2 runs (24 atoms, 12 k-points, spin-polarised): 51 to 73 s each on 4 vCPUs (Intel Xeon).", "PBEsol+U single point (24 atoms, 12 k-points, spin-polarised): 3.5 min on 16 vCPUs (Intel Xeon).", "PBEsol+U search for the lowest filling of the orbitals (24 atoms, 12 k-points, spin-polarised, light settings): 14 min on 4 vCPUs (Intel Xeon).", "r²SCAN+U single point with independent-particle optics, 2 runs (24 atoms, 128 k-points, spin-polarised): 89 s (1 k-point for the optics, 89 empty bands) and 2.0 h (127 empty bands, k·p interpolation between the k-points) on 16 vCPUs (Intel Xeon).", "Together these used 53 vCPU-hours."]}}